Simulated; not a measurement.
{"formula": "Y3SnCN", "space_group": "P-3m1", "property": "orbital make-up of the electronic states", "method": {"name": "r²SCAN, with Löwdin's projections of the states", "program": "our DFT code", "known_error": "In our tests on 61 crystals, our DFT code and VASP agreed within 0.05 eV on a centre and 1 point on a share nine times in ten, but another choice of orbitals often changes a share by 10 to 60% of itself, and typically moves a centre by 0.1 eV, or by 0.3 for an early metal's d and 0.7 for a metal's p."}, "notes": ["Our DFT code projects the states on free atoms' orbitals, made orthogonal by Löwdin's method, and our own script averages over energy, so counts and shares are approximate.", "A shell's centre is the mean energy of the middle 80% of its filled states, over all its element's atoms, and its marks are the means around their 10% and 90% points. Its count includes its share of the bonds, so a formally empty shell has one too.", "What a shell has below the lowest energy that is counted, as in the 2s bands of N, O and F, is left out, so its count can be short.", "Energies are from the Fermi level, and states are counted down to −12 eV, or −17 for Sn 5s. A shell may have gaps between its marks, so its centre is a mean and needn't be a level. Weight in a distant band can pull a mark far out, and the centre too.", "Densities of states are of both spins, and are converged to about 5%, except beside narrow peaks and in dips. Those at the Fermi level are averaged over about 0.1 eV, so beside a steep edge they take in its tail.", "The rest of the states lies in shells that aren't named, such as most elements' outer s, or in no orbital, as between the atoms. Most metals' empty p shells aren't projected on, so their neighbours' counts and shares take in part of that weight.", "The d shell of Y is wide enough to take in part of the neighbours' states, so its weight in the filled states and at the Fermi level can be too high.", "These states are calculated without spin–orbit coupling, which would split Sn 5p."], "caution": "The crystal's structure or ground state is in some doubt; see the notes after the results.", "values": {"filled_shells": {"Y 4d": {"electrons_per_atom": 1.8, "centre_eV": -2.23, "lower_mark_eV": -6.7, "upper_mark_eV": -0.4}, "Sn 5s": {"electrons_per_atom": 1.5, "centre_eV": -6.91, "lower_mark_eV": -8.7, "upper_mark_eV": -3.6}, "Sn 5p": {"electrons_per_atom": 2.8, "centre_eV": -1.89, "lower_mark_eV": -5.0, "upper_mark_eV": -0.6}, "C 2p": {"electrons_per_atom": 3.3, "centre_eV": -0.98, "lower_mark_eV": -2.2, "upper_mark_eV": -0.3}, "N 2p": {"electrons_per_atom": 4.1, "centre_eV": -3.46, "lower_mark_eV": -4.4, "upper_mark_eV": -2.8}}, "states_at_the_fermi_level_per_eV_per_atom": 0.32, "mean_states_per_eV_per_atom_in_ranges_from_the_fermi_level": {"−1.5 to 0 eV": 0.74, "−0.3 to 0 eV": 0.44, "0 to 0.3 eV": 0.28, "0 to 1.5 eV": 0.27}, "shares_at_the_fermi_level_percent": {"Y 4d": 48, "C 2p": 30, "Sn 5p": 16, "Sn 5s": 2, "N 2p": 1, "the rest": 3}, "states_at_the_fermi_level_per_eV_per_atom_of_its_element": {"Y 4d": 0.31, "Sn 5s": 0.036, "Sn 5p": 0.31, "C 2p": 0.59, "N 2p": 0.019}}, "structure": {"cell": {"a": 3.557, "c": 21.522}, "sites": [["Y", "1a", 0, 0, 0], ["Y", "1b", 0, 0, 0.5], ["Y", "2d", "1/3", "2/3", 0.1253], ["Y", "2d", "1/3", "2/3", 0.3691], ["Sn", "2c", 0, 0, 0.2435], ["C", "2d", "1/3", "2/3", 0.5733], ["N", "2d", "1/3", "2/3", 0.933]], "relaxed_in": "r²SCAN", "starting_structure": "a calculated one from the Open Quantum Materials Database"}, "ground_state": {"method": "r²SCAN", "program": "our DFT code", "energy_above_hull_meV_per_atom": 118, "magnetic_order": "ferromagnetic", "kind_of_order_is_decided_in_this_method": false}, "notes_on_the_results": {"notes": ["Within 1.5 eV of the Fermi level the density of states, per eV and atom and averaged over about 0.1 eV, is highest (1.23) at −0.75 eV. It stays above half of that from −1.28 to −0.38 eV. Within 1.5 eV of the Fermi level it is lowest (0.14) at +0.50 eV.", "The remaining notes are on the crystal's structure and ground state.", "The magnetic order is undecided, since the lowest states are too close to rank with confidence. DFT often gives a metal weak moments that the real one lacks, so this one's may not be real."]}, "run_times": {"this_property": ["Our DFT code, r²SCAN single point with density of states (12 atoms, 432 k-points, 1,323-point k-mesh for the density of states, spin-polarised): 47 s on 16 vCPUs (AMD EPYC)."]}}